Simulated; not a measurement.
{"formula": "Bi3AuSe2", "space_group": "P-3m1", "property": "Bader charges", "method": {"name": "r²SCAN+rVV10, with Bader's analysis of the density", "program": "our DFT code", "known_error": "In our tests on over 100 crystals, our DFT code's and VASP's mean charges of an element differed by 0.01 e in the median, and by about 0.3 e at most, in perchlorates, where our DFT code's match a calculation with all the electrons."}, "notes": ["Sites are numbered by element in the order of the structure's list, and are given only where an element's atoms differ by 0.05 e or more.", "A Bader charge is not an oxidation state: in a salt it's usually smaller, and in an alloy it also counts how the atoms share the space.", "Our own script averages the atoms' charges, and gives any maximum of the density on a bond between two like atoms of a non-metal or metalloid to those atoms.", "Electrons between the atoms, as in an electride, count as an atom's unless the density has a maximum there.", "The values leave out spin–orbit coupling."], "caution": "The crystal's structure or ground state is in some doubt; see the notes after the results.", "structure": {"cell": {"a": 4.134, "c": 22.514}, "sites": [["Bi", "2c", 0, 0, 0.1307], ["Bi", "2d", "1/3", "2/3", 0.3057], ["Bi", "2d", "1/3", "2/3", 0.5546], ["Au", "2c", 0, 0, 0.3762], ["Se", "2d", "1/3", "2/3", 0.0607], ["Se", "2d", "1/3", "2/3", 0.7842]], "relaxed_in": "r²SCAN+rVV10", "starting_structure": "a calculated one, made by putting other elements into a structure from the Materials Project or the Crystallography Open Database and relaxing it with the learned potential PET-OMat"}, "values": {"mean_charges_e": {"Bi": 0.75, "Au": -0.77, "Se": -0.73}, "charges_of_unlike_sites_e": {"Bi1": 1.08, "Bi2": 0.84, "Bi3": 0.32, "Se1": -0.64, "Se2": -0.83}, "mean_basin_volumes_Å3": {"Bi": 26.1, "Au": 25.4, "Se": 31.4}}, "ground_state": {"method": "r²SCAN+rVV10", "program": "our DFT code", "energy_above_hull_meV_per_atom": 43, "magnetic_order": "none"}, "notes_on_the_results": {"notes": ["The remaining notes are on the crystal's structure and ground state.", "The crystal's relaxation moved far from the starting structure.", "Spin–orbit coupling takes the ground state's density of states at the Fermi level from 0.40 to 0.52 per eV per atom."]}, "run_times": {"this_property": ["Our DFT code, r²SCAN+rVV10 single point with Bader charges (12 atoms, 288 k-points): 25 s on 16 vCPUs (Intel Xeon)."]}}